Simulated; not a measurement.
{"formula": "CsPrMo2O8", "space_group": "Pccm", "property": "dielectric response", "method": {"name": "r²SCAN perturbation theory, at 0 K", "program": "our DFT code", "known_error": "In our tests against measurements, in r²SCAN, electronic permittivities under 5, in transition metals' compounds, were typically 10% off (4 crystals), and static ones under 20 were 4% off (85, mostly measured at room temperature); in oxides with 4f in the core, three electronic ones were within 7% and four static ones under 30 were 1 to 22% off."}, "notes": ["The indices and the reflectance, at normal incidence, hold well below the gap and above the vibrations, and the polarisability is by Clausius and Mossotti's relation. A single permittivity is a mean over directions, and the single index and the reflectance follow from the mean electronic permittivity. The principal indices are listed lowest first, and the birefringence is their spread.", "Tensors have x along a and y in the plane of a and b, and a Born tensor is that of the atom at its site's listed position, with a row for each direction of the field. An element's sites are numbered in the structure's order.", "The listed frequencies are harmonic, at Γ and transverse, with each degenerate set given once. Stability away from Γ wasn't calculated.", "The remaining notes are on the crystal's structure and ground state.", "Pr is calculated as trivalent, with its 4f electrons held in the core, so their moment and levels are left out. Its PAW file is pslibrary's, regenerated with an added f projector that was set by agreement with VASP.", "Pr's filled 4f level can really lie above the anions' bands, and narrow the gap greatly.", "The gap in r²SCAN is usually too narrow, unless a real 4f level lies inside it."], "structure": {"cell": {"a": 5.139, "b": 9.659, "c": 8.322}, "sites": [["Cs", "2e", 0, 0, 0.25], ["Pr", "2g", 0, 0.5, 0.25], ["Mo", "4q", 0.4814, 0.2991, 0], ["O", "4q", 0.2581, 0.5711, 0], ["O", "4q", 0.376, 0.862, 0], ["O", "8r", 0.27, 0.3075, 0.1687]], "relaxed_in": "r²SCAN", "starting_structure": "a measured one from the Crystallography Open Database"}, "values": {"static_permittivity": 9.54, "electronic_permittivity": 3.37, "ionic_permittivity": 6.17, "refractive_index": 1.84, "principal_refractive_indices": [1.794, 1.852, 1.859], "birefringence": 0.065, "reflectance_below_the_gap": 0.087, "electronic_polarisability_Å3_per_formula_unit": 21.8, "static_permittivity_tensor": [[10.7, 0, 0], [0, 7.95, 0], [0, 0, 9.99]], "electronic_permittivity_tensor": [[3.46, 0, 0], [0, 3.22, 0], [0, 0, 3.43]], "born_charges_e": [{"site": "Cs", "mean": 1.49, "tensor": [[1.43, 0, 0], [0, 1.83, 0], [0, 0, 1.21]]}, {"site": "Pr", "mean": 4.28, "tensor": [[5.2, 0, 0], [0, 3.36, 0], [0, 0, 4.28]]}, {"site": "Mo", "mean": 4.32, "tensor": [[4.24, 0.26, 0], [-0.37, 3.92, 0], [0, 0, 4.79]]}, {"site": "O1", "mean": -2.03, "tensor": [[-2.58, -1.36, 0], [-1.05, -1.86, 0], [0, 0, -1.65]]}, {"site": "O2", "mean": -1.48, "tensor": [[-1.11, 0.98, 0], [0.99, -2.53, 0], [0, 0, -0.8]]}, {"site": "O3", "mean": -1.85, "tensor": [[-1.93, 0.47, 1.21], [0.36, -1.06, -0.32], [1.25, -0.45, -2.54]]}], "infrared_active_frequencies_cm-1": [48, 52, 63, 93, 98, 125, 139, 152, 161, 165, 176, 210, 261, 298, 310, 351, 363, 366, 387, 424, 709, 730, 770, 833, 851, 934, 935], "permittivity_that_each_adds": [0.65, 0.24, 1.12, 0.78, 0.19, 0.01, 0.55, 0.18, 0.0, 0.86, 0.07, 0.01, 0.13, 0.0, 0.07, 0.19, 0.08, 0.02, 0.02, 0.05, 0.25, 0.09, 0.32, 0.1, 0.12, 0.0, 0.04], "other_optical_frequencies_cm-1": [32, 43, 54, 66, 82, 92, 96, 101, 115, 119, 132, 137, 143, 150, 171, 203, 210, 216, 227, 250, 254, 314, 324, 340, 354, 355, 357, 363, 382, 382, 392, 407, 437, 725, 739, 761, 818, 871, 873, 876, 952, 970], "highest_polar_longitudinal_frequency_cm-1": 966}, "ground_state": {"method": "r²SCAN", "program": "our DFT code", "energy_above_hull_meV_per_atom": 0, "magnetic_order_without_4f_moments": "none"}, "notes_on_the_results": {"notes": ["Of the 6.17 that the ions add to the mean permittivity, 1.12 comes from the vibration at 63 cm⁻¹ (kinetic energy 75% Cs and 11% O), 0.86 from that at 165 cm⁻¹ (51% Pr, 33% Mo and 16% O) and 0.78 from that at 93 cm⁻¹ (96% O). The lowest vibration that adds 0.1 or more is at 48 cm⁻¹ (77% Cs), and adds 0.65. The polar vibrations' mean frequency, weighted by what each adds and taken over inverse squares, is 85 cm⁻¹.", "The lowest optical vibration's kinetic energy is 95% Cs, and the highest one's 86% O and 14% Mo.", "The structure's symmetry forbids piezoelectricity."]}, "run_times": {"this_property": ["Our DFT code, r²SCAN DFPT Γ-point phonons, permittivity and Born charges with their ground state (24 atoms, 24 k-points): 8.7 min on 16 vCPUs (Intel Xeon)."]}}